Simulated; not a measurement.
{"subject": "A step of wet etching: the Si–O bond of Si(OH)₃–OHf(OH)₃, attacked in water by H₃PO₄, with 3 further water molecules", "context": "The cluster is a free molecule that stands for one site of a silicate of Hf, with no lattice to hold it. A metal starts with at most four neighbours here, fewer than it has in many solids, and so may react far more easily than its film. Its levels include its uptake of water, which is taken to be fast, so they aren't like for like with a nonmetal's. It can take up only the case's own few waters, which it shares with any second metal, so it may still have too few. The etchant is met in hot phosphoric acid. Clusters and etchants are crossed systematically, so this needn't be a workable etch, and one step's rate isn't a film's etch rate.", "cluster_smiles": "[OH][Hf]([OH])([OH])[O:2][Si:1](O)(O)O", "etchant_smiles": "[OH:3]P(O)(O)=O", "numbered_atoms": "1 is the centre, 2 leaves it, and 3 or an atom like it attacks. Protons on N, O, S and halogens are free to move, so the names are of the starting forms.", "total_charge": 0, "method": {"search": "A learned potential (OrbMol-v2), with a correction for the solvent that we fitted to DFT, searched at random for the complexes, intermediates and saddles, with protons passing directly or by way of the other molecules. It kept only paths on which the named etchant breaks the named bond, though a water may bind the centre too, and which leave the cluster's other bonds whole. So an attack by another of the molecules, on another bond or on a capping group may be faster. It also left out structures with a further bridge to a metal, which can be much lower. Most of that search ran on a quicker network that we taught to copy the potential, which then refined the lowest. A second search tried more of the waters on each metal, and other ways of sharing them and their protons, at the minima and saddles of the likelier paths, and a third did so again at those that then seemed to decide the barrier. DFT converged those that seemed clearly lower, and ωB97M-V chose among them. B3LYP-D4 binds each of a metal's ligands about 10 kJ/mol more weakly than ωB97M-V. That, and its liking for H₃O⁺, were then allowed for in choosing those forms, the paths and the side wells. All structures are closed shells, so no path by way of radicals, or of the solid's own electrons and holes, was searched.", "structures_and_vibrations": "B3LYP-D4 in PySCF, in a C-PCM continuum of water with SMD's radii (but at least 2 Å for metals), then converged the lowest candidates, followed each saddle downhill to both its ends by relaxations in short steps, and gave the vibrations, by differences of its forces. Its basis is def2-SVP on H to F, and def2-TZVP on heavier atoms without the main groups' f functions, with diffuse functions on N, chalcogens and halogens. Every structure, vibration and energy here is from DFT or beyond. ", "energies": "Final energies are single points by PySCF, in the def2-TZVPD basis with density fitting, in SMD's continuum of water at 25 °C, with SMD18's radii for Br and I and at least 2 Å for each metal. Elements past Kr have def2's scalar-relativistic core potentials, and there is no other relativity, no spin–orbit coupling and no counterpoise correction. The second continuum is C-PCM, with 1.2 times the van der Waals radii (1.32 Å for H, and at least 2.4 Å for metals) and no surface tensions. The values in a vacuum are on the same structures. There most ions with two or more negative charges don't bind their last electrons, which only the basis holds in. CCSD(T) is a composite estimate of its basis limit in a vacuum, with ωB97M-V's solvation energy added: Hartree–Fock in quadruple zeta, MP2's correlation extrapolated from triple and quadruple zeta (both by PySCF), and Psi4's DLPNO-CCSD(T) less its local MP2 in triple zeta, with its normal cut-offs, but for a tight one on pairs and looser ones on triples. The bases are jun-cc-pV(n+d)Z for H, B to F and Al to Cl, cc-pwCVnZ for the d block, and aug-cc-pwCVnZ less its highest diffuse shell for the heavier p block, with core potentials from Cu on. The d block's outer cores and the heavier p block's d shells are correlated, and other cores are frozen. On 14 small reactions of ours, the local approximation was 0.014 eV (0.6% of their mean size) from canonical CCSD(T) on average, and at most 0.04 eV (3%), and bound every complex a little too weakly.", "charges_and_bond_orders": "Charges, Wiberg's bond orders (both in intrinsic atomic orbitals) and frontier levels are ωB97M-V's in SMD. Atoms are numbered by their lines in that point's own structure, and angles are in degrees.", "free_energies": "A free energy adds to each method's energy the zero-point and thermal terms of a rigid rotor and harmonic oscillator, with Grimme's free-rotor entropy for soft modes, at 1 mol/L. Each state is the lowest arrangement that was found for it, with no symmetry number or entropy of conformers, so values are for one bond. Changes of conformer and of hydrogen bonds, the moves of protons away from an intermediate's centre or within the reactants' and products' complexes, and a metal's uptake of water are all taken to be fast.", "barriers_and_rates": "The barrier is the largest rise in free energy along the path, from the separate reactants, their complex, or any intermediate that is reached before that rise's top. B3LYP-D4, with estimated thermal terms, judges which minima off the path are so reached. But where such a minimum seemed deep enough to raise the barrier, and its way in lay within about 30 kJ/mol of that top, ωB97M-V at 25 °C settles it for all methods. Every method's barrier is along the path that is lowest by ωB97M-V, which needn't be its own lowest. Rates are Eyring's, with no tunnelling or recrossing. The continuum is that of pure water at 25 °C at every temperature, which is a rough stand-in for a hot or concentrated bath, and its own entropy is counted in the energy. Bringing molecules together costs a gas's entropy here, so a barrier from the separate reactants probably grows too fast with temperature, by roughly 15 kJ/mol in 100 K, and these rates give no reliable activation energy."}, "known_errors": "These calculations missed their check against measurements, in every method. On 31 measured rates of molecules in water, ωB97M-V's barriers are 13 kJ/mol (17%) off on average, which is over a hundredfold in rate. It orders 49 of 53 clearly different pairs of molecules' rates rightly, but its differences are about as far off as the measured ones are large. Against 19 etch rates of Si, Ge and their compounds, each taken as one site's barrier, it's 27 kJ/mol (30%) off, and orders only 16 of 21 clear pairs rightly, so it doesn't predict selectivities. Its 22 activation energies are 30 kJ/mol (51%) too low on average. No molecule tested an oxidation, fluoride's attack on Si, or any bond of Si or Ge but Si–O, and nothing tested HfO₂, ZrO₂, a low-k film or any III–V compound but AlN. For Si–O bonds, ωB97M-V's barriers are 13 kJ/mol (19%) too high on average for four methylsiloxanes with H₃O⁺ and OH⁻, but 30 (30%) too low against six etch rates of silica. In our own tests, three new searches in place of the one, with an earlier and less thorough way of following them up, moved 102 barriers by 4 kJ/mol (6%) on average, 13 of them by over 10, and by at most 26. Converging and vibrating the structures again in a triple-zeta basis on every atom moved 21 smaller cases' barriers by 1.2 kJ/mol (1.4%) on average, and by at most 4. The forces leave out the grid's response. Adding it, on a finer grid, moved 34 structures' free energies by 0.3 kJ/mol on average (0.4% of a typical barrier), and by at most 3.", "separate_reactants": {"about": "The zero of every level is the cluster alone at 1 mol/L, and the etchant together with its waters at 1 mol/L, each in the continuum. Its metal has taken up no more water there, so the other levels include any that it then binds.", "cluster": {"centre": "Si2", "centre's_charge": 1.95, "centre's_neighbours": [{"atoms": "Si2–O5", "group": "O(Hf), which leaves", "length_ang": 1.604, "bond_order": 0.79, "charge": -0.96, "hydrogen_bonds_accepted": 0}, {"atoms": "Si2–O1", "group": "OH", "length_ang": 1.641, "bond_order": 0.73, "charge": -0.93, "hydrogen_bonds_accepted": 0, "angle_from_the_leaving_atom": 114}, {"atoms": "Si2–O3", "group": "OH", "length_ang": 1.641, "bond_order": 0.73, "charge": -0.92, "hydrogen_bonds_accepted": 0, "angle_from_the_leaving_atom": 107}, {"atoms": "Si2–O4", "group": "OH", "length_ang": 1.645, "bond_order": 0.73, "charge": -0.92, "hydrogen_bonds_accepted": 0, "angle_from_the_leaving_atom": 112}], "highest_filled_eV": -11.06, "lowest_empty_eV": 0.476, "imaginary_modes_counted_as_real_per_cm": ["8i"]}, "etchant_with_its_waters": {"molecules": "H₃PO₄ + 3 H₂O", "highest_filled_eV": -11.023, "imaginary_modes_counted_as_real_per_cm": ["14i"]}}, "mechanism": "associative: the centre takes a new group, and the bond breaks afterwards", "lowest_path_found": [{"point": "the reactants' complex", "molecules": "HfSiH₁₁O₉⁺ + H₂PO₄⁻ + H₂O", "free_energy_at_25_C_kJ_per_mol": {"ωB97M-V": -76.6, "PBE0-D3(BJ)": -66.0, "r²SCAN-D4": -77.7, "LC-ωPBE-D3(BJ)": -72.9, "ωB97M-V in C-PCM": -96.4}, "energy_without_thermal_terms_by_ωB97M-V_kJ_per_mol": -164.6, "centre": "Si6", "centre's_charge": 1.93, "centre's_neighbours": [{"atoms": "Si6–O5", "group": "O(Hf), which leaves", "length_ang": 1.609, "bond_order": 0.79, "charge": -0.93, "hydrogen_bonds_accepted": 0}, {"atoms": "Si6–O7", "group": "OH", "length_ang": 1.64, "bond_order": 0.74, "charge": -0.92, "hydrogen_bonds_accepted": 0, "angle_from_the_leaving_atom": 108}, {"atoms": "Si6–O8", "group": "OH", "length_ang": 1.634, "bond_order": 0.76, "charge": -0.94, "hydrogen_bonds_accepted": 0, "angle_from_the_leaving_atom": 114}, {"atoms": "Si6–O9", "group": "OH", "length_ang": 1.659, "bond_order": 0.69, "charge": -0.9, "hydrogen_bonds_accepted": 1, "angle_from_the_leaving_atom": 110}]}, {"point": "saddle 1", "what": "Between the two ends of its descents, Si6–O14 forms and H27 moves from O15 to O9.", "unstable_mode_per_cm": "792i", "that_mode_mostly_changes": ["O15–H27", "O9–H27"], "free_energy_at_25_C_kJ_per_mol": {"ωB97M-V": -17.3, "PBE0-D3(BJ)": -3.3, "r²SCAN-D4": -20.5, "LC-ωPBE-D3(BJ)": -17.3, "ωB97M-V in C-PCM": -48.7}, "energy_without_thermal_terms_by_ωB97M-V_kJ_per_mol": -104.7, "centre": "Si6", "centre's_charge": 1.86, "centre's_neighbours": [{"atoms": "Si6–O5", "group": "O(Hf), which leaves", "length_ang": 1.616, "bond_order": 0.75, "charge": -0.97, "hydrogen_bonds_accepted": 0}, {"atoms": "Si6–O7", "group": "OH", "length_ang": 1.673, "bond_order": 0.68, "charge": -0.89, "hydrogen_bonds_accepted": 1, "angle_from_the_leaving_atom": 117}, {"atoms": "Si6–O8", "group": "OH", "length_ang": 1.666, "bond_order": 0.72, "charge": -0.91, "hydrogen_bonds_accepted": 0, "angle_from_the_leaving_atom": 122}, {"atoms": "Si6–O9", "group": "OH₂", "length_ang": 1.857, "bond_order": 0.44, "charge": -0.78, "hydrogen_bonds_accepted": 0, "angle_from_the_leaving_atom": 92}, {"atoms": "Si6–O14", "group": "O(P)", "length_ang": 1.872, "bond_order": 0.44, "charge": -0.99, "hydrogen_bonds_accepted": 0, "angle_from_the_leaving_atom": 90}], "other_changing_bonds": [{"atoms": "O9–H27", "length_ang": 1.204, "bond_order": 0.43}, {"atoms": "O15–H27", "length_ang": 1.225, "bond_order": 0.41}]}, {"point": "intermediate 1", "what": "an adduct", "molecules": "HfSiH₁₃PO₁₃ + H₂O", "free_energy_at_25_C_kJ_per_mol": {"ωB97M-V": -24.7, "PBE0-D3(BJ)": -5.0, "r²SCAN-D4": -19.9, "LC-ωPBE-D3(BJ)": -20.1, "ωB97M-V in C-PCM": -44.7}, "energy_without_thermal_terms_by_ωB97M-V_kJ_per_mol": -120.9, "centre": "Si6", "centre's_charge": 1.87, "centre's_neighbours": [{"atoms": "Si6–O5", "group": "O(Hf), which leaves", "length_ang": 1.613, "bond_order": 0.77, "charge": -0.97, "hydrogen_bonds_accepted": 0}, {"atoms": "Si6–O7", "group": "OH", "length_ang": 1.657, "bond_order": 0.72, "charge": -0.92, "hydrogen_bonds_accepted": 0, "angle_from_the_leaving_atom": 120}, {"atoms": "Si6–O8", "group": "OH", "length_ang": 1.663, "bond_order": 0.71, "charge": -0.92, "hydrogen_bonds_accepted": 0, "angle_from_the_leaving_atom": 119}, {"atoms": "Si6–O9", "group": "OH₂", "length_ang": 2.1, "bond_order": 0.28, "charge": -0.72, "hydrogen_bonds_accepted": 0, "angle_from_the_leaving_atom": 86}, {"atoms": "Si6–O14", "group": "O(P)", "length_ang": 1.757, "bond_order": 0.55, "charge": -0.99, "hydrogen_bonds_accepted": 0, "angle_from_the_leaving_atom": 97}]}, {"point": "saddle 2", "what": "Between the two ends of its descents, H32 moves from O10 to O5.", "unstable_mode_per_cm": "820i", "that_mode_mostly_changes": ["O5–H32", "O10–H32"], "free_energy_at_25_C_kJ_per_mol": {"ωB97M-V": -3.8, "PBE0-D3(BJ)": 3.2, "r²SCAN-D4": -11.1, "LC-ωPBE-D3(BJ)": -5.4, "ωB97M-V in C-PCM": -25.3}, "energy_without_thermal_terms_by_ωB97M-V_kJ_per_mol": -98.9, "centre": "Si6", "centre's_charge": 1.87, "centre's_neighbours": [{"atoms": "Si6–O5", "group": "O(Hf), which leaves", "length_ang": 1.661, "bond_order": 0.7, "charge": -0.93, "hydrogen_bonds_accepted": 1}, {"atoms": "Si6–O7", "group": "OH", "length_ang": 1.672, "bond_order": 0.69, "charge": -0.89, "hydrogen_bonds_accepted": 1, "angle_from_the_leaving_atom": 115}, {"atoms": "Si6–O8", "group": "OH", "length_ang": 1.657, "bond_order": 0.74, "charge": -0.91, "hydrogen_bonds_accepted": 0, "angle_from_the_leaving_atom": 121}, {"atoms": "Si6–O9", "group": "OH₂", "length_ang": 1.906, "bond_order": 0.39, "charge": -0.71, "hydrogen_bonds_accepted": 0, "angle_from_the_leaving_atom": 90}, {"atoms": "Si6–O14", "group": "O(P)", "length_ang": 1.796, "bond_order": 0.52, "charge": -0.99, "hydrogen_bonds_accepted": 0, "angle_from_the_leaving_atom": 95}], "other_changing_bonds": [{"atoms": "O5–H32", "length_ang": 1.247, "bond_order": 0.37}, {"atoms": "O10–H32", "length_ang": 1.178, "bond_order": 0.45}]}, {"point": "intermediate 2", "what": "an adduct", "molecules": "HfSiH₁₃PO₁₃ + H₂O", "free_energy_at_25_C_kJ_per_mol": {"ωB97M-V": -6.7, "PBE0-D3(BJ)": 1.7, "r²SCAN-D4": -11.0, "LC-ωPBE-D3(BJ)": -6.8, "ωB97M-V in C-PCM": -23.3}, "energy_without_thermal_terms_by_ωB97M-V_kJ_per_mol": -111.6, "centre": "Si6", "centre's_charge": 1.89, "centre's_neighbours": [{"atoms": "Si6–O5", "group": "OH(Hf), which leaves", "length_ang": 1.696, "bond_order": 0.63, "charge": -0.85, "hydrogen_bonds_accepted": 0}, {"atoms": "Si6–O7", "group": "OH", "length_ang": 1.673, "bond_order": 0.69, "charge": -0.89, "hydrogen_bonds_accepted": 1, "angle_from_the_leaving_atom": 115}, {"atoms": "Si6–O8", "group": "OH₂", "length_ang": 1.885, "bond_order": 0.4, "charge": -0.71, "hydrogen_bonds_accepted": 0, "angle_from_the_leaving_atom": 84}, {"atoms": "Si6–O9", "group": "OH", "length_ang": 1.653, "bond_order": 0.75, "charge": -0.9, "hydrogen_bonds_accepted": 0, "angle_from_the_leaving_atom": 123}, {"atoms": "Si6–O14", "group": "O(P)", "length_ang": 1.755, "bond_order": 0.56, "charge": -1.0, "hydrogen_bonds_accepted": 0, "angle_from_the_leaving_atom": 94}]}, {"point": "saddle 3", "what": "Between the two ends of its descents, H22 moves from O8 to O3.", "unstable_mode_per_cm": "604i", "that_mode_mostly_changes": ["O3–H22", "O8–H22"], "free_energy_at_25_C_kJ_per_mol": {"ωB97M-V": -11.1, "PBE0-D3(BJ)": -5.3, "r²SCAN-D4": -19.2, "LC-ωPBE-D3(BJ)": -13.7, "ωB97M-V in C-PCM": -25.8}, "energy_without_thermal_terms_by_ωB97M-V_kJ_per_mol": -108.4, "note": "By ωB97M-V, with the thermal terms, it lies under a neighbouring minimum, and so is no barrier from that side.", "centre": "Si6", "centre's_charge": 1.88, "centre's_neighbours": [{"atoms": "Si6–O5", "group": "OH(Hf), which leaves", "length_ang": 1.708, "bond_order": 0.61, "charge": -0.85, "hydrogen_bonds_accepted": 0}, {"atoms": "Si6–O7", "group": "OH", "length_ang": 1.68, "bond_order": 0.68, "charge": -0.89, "hydrogen_bonds_accepted": 1, "angle_from_the_leaving_atom": 115}, {"atoms": "Si6–O8", "group": "OH₂", "length_ang": 1.814, "bond_order": 0.47, "charge": -0.78, "hydrogen_bonds_accepted": 0, "angle_from_the_leaving_atom": 86}, {"atoms": "Si6–O9", "group": "OH", "length_ang": 1.659, "bond_order": 0.74, "charge": -0.91, "hydrogen_bonds_accepted": 0, "angle_from_the_leaving_atom": 123}, {"atoms": "Si6–O14", "group": "O(P)", "length_ang": 1.781, "bond_order": 0.54, "charge": -1.0, "hydrogen_bonds_accepted": 0, "angle_from_the_leaving_atom": 92}], "other_changing_bonds": [{"atoms": "O3–H22", "length_ang": 1.221, "bond_order": 0.4}, {"atoms": "O8–H22", "length_ang": 1.19, "bond_order": 0.43}]}, {"point": "intermediate 3", "what": "an adduct", "molecules": "HfSiH₁₃PO₁₃ + H₂O", "free_energy_at_25_C_kJ_per_mol": {"ωB97M-V": -14.0, "PBE0-D3(BJ)": -1.0, "r²SCAN-D4": -14.4, "LC-ωPBE-D3(BJ)": -15.0, "ωB97M-V in C-PCM": -33.5}, "energy_without_thermal_terms_by_ωB97M-V_kJ_per_mol": -111.1, "centre": "Si6", "centre's_charge": 1.89, "centre's_neighbours": [{"atoms": "Si6–O5", "group": "OH(Hf), which leaves", "length_ang": 1.825, "bond_order": 0.46, "charge": -0.82, "hydrogen_bonds_accepted": 0}, {"atoms": "Si6–O7", "group": "OH", "length_ang": 1.725, "bond_order": 0.63, "charge": -0.95, "hydrogen_bonds_accepted": 0, "angle_from_the_leaving_atom": 177}, {"atoms": "Si6–O8", "group": "OH", "length_ang": 1.688, "bond_order": 0.68, "charge": -0.88, "hydrogen_bonds_accepted": 1, "angle_from_the_leaving_atom": 86}, {"atoms": "Si6–O9", "group": "OH", "length_ang": 1.683, "bond_order": 0.66, "charge": -0.86, "hydrogen_bonds_accepted": 1, "angle_from_the_leaving_atom": 86}, {"atoms": "Si6–O14", "group": "O(P)", "length_ang": 1.701, "bond_order": 0.6, "charge": -0.98, "hydrogen_bonds_accepted": 0, "angle_from_the_leaving_atom": 90}]}, {"point": "saddle 4", "what": "Between the two ends of its descents, Si6–O5 breaks.", "unstable_mode_per_cm": "131i", "that_mode_mostly_changes": ["O5–Si6"], "free_energy_at_25_C_kJ_per_mol": {"ωB97M-V": -2.7, "PBE0-D3(BJ)": 16.6, "r²SCAN-D4": 0.9, "LC-ωPBE-D3(BJ)": 2.4, "ωB97M-V in C-PCM": -12.7}, "energy_without_thermal_terms_by_ωB97M-V_kJ_per_mol": -94.8, "centre": "Si6", "centre's_charge": 1.9, "centre's_neighbours": [{"atoms": "Si6–O5", "group": "OH(Hf), which leaves", "length_ang": 2.263, "bond_order": 0.23, "charge": -0.8, "hydrogen_bonds_accepted": 0}, {"atoms": "Si6–O7", "group": "OH", "length_ang": 1.658, "bond_order": 0.72, "charge": -0.92, "hydrogen_bonds_accepted": 0, "angle_from_the_leaving_atom": 79}, {"atoms": "Si6–O8", "group": "OH", "length_ang": 1.687, "bond_order": 0.67, "charge": -0.94, "hydrogen_bonds_accepted": 0, "angle_from_the_leaving_atom": 177}, {"atoms": "Si6–O9", "group": "OH", "length_ang": 1.636, "bond_order": 0.77, "charge": -0.92, "hydrogen_bonds_accepted": 0, "angle_from_the_leaving_atom": 84}, {"atoms": "Si6–O14", "group": "O(P)", "length_ang": 1.665, "bond_order": 0.64, "charge": -0.98, "hydrogen_bonds_accepted": 0, "angle_from_the_leaving_atom": 82}]}, {"point": "the products' complex", "molecules": "SiH₄PO₇⁻ + HfH₉O₆⁺ + H₂O", "free_energy_at_25_C_kJ_per_mol": {"ωB97M-V": -45.9, "PBE0-D3(BJ)": -38.0, "r²SCAN-D4": -49.4, "LC-ωPBE-D3(BJ)": -44.7, "ωB97M-V in C-PCM": -64.9}, "energy_without_thermal_terms_by_ωB97M-V_kJ_per_mol": -129.6, "centre": "Si6", "centre's_charge": 1.95, "centre's_neighbours": [{"atoms": "Si6–O5", "group": "OH(Hf), which leaves", "length_ang": 3.663, "bond_order": 0, "charge": -0.83, "hydrogen_bonds_accepted": 1}, {"atoms": "Si6–O7", "group": "OH", "length_ang": 1.648, "bond_order": 0.71, "charge": -0.89, "hydrogen_bonds_accepted": 1}, {"atoms": "Si6–O8", "group": "OH", "length_ang": 1.628, "bond_order": 0.78, "charge": -0.91, "hydrogen_bonds_accepted": 0}, {"atoms": "Si6–O9", "group": "OH", "length_ang": 1.607, "bond_order": 0.82, "charge": -0.95, "hydrogen_bonds_accepted": 0}, {"atoms": "Si6–O14", "group": "O(P)", "length_ang": 1.649, "bond_order": 0.67, "charge": -0.98, "hydrogen_bonds_accepted": 0}]}], "barrier": {"at_25_C_kJ_per_mol": {"ωB97M-V": 73.9, "PBE0-D3(BJ)": 82.7, "r²SCAN-D4": 78.6, "LC-ωPBE-D3(BJ)": 75.3, "ωB97M-V in C-PCM": 83.7}, "range_over_the_methods_kJ_per_mol": 9.8, "that_range_as_percent_of_ωB97M-V's_barrier": 13, "by_ωB97M-V_it_runs": "from the reactants' complex to saddle 4", "its_parts_by_ωB97M-V_kJ_per_mol": {"energy_in_a_vacuum": 84.7, "the_continuum": -14.9, "zero_point_energy": -0.1, "thermal_enthalpy": -2.1, "minus_T_times_entropy": 6.3}, "the_same_rise_by_the_structures'_B3LYP-D4_kJ_per_mol": 86.3}, "rates": [{"celsius": 25, "barrier_by_ωB97M-V_kJ_per_mol": 73.9, "log10_of_the_rate_per_second_with_1_mol_per_L_of_etchant": {"ωB97M-V": -0.1, "PBE0-D3(BJ)": -1.7, "r²SCAN-D4": -1.0, "LC-ωPBE-D3(BJ)": -0.4, "ωB97M-V in C-PCM": -1.9}}, {"celsius": 80, "barrier_by_ωB97M-V_kJ_per_mol": 75.0, "log10_of_the_rate_per_second_with_1_mol_per_L_of_etchant": {"ωB97M-V": 1.8, "PBE0-D3(BJ)": 0.5, "r²SCAN-D4": 1.1, "LC-ωPBE-D3(BJ)": 1.6, "ωB97M-V in C-PCM": 0.4}}, {"celsius": 160, "barrier_by_ωB97M-V_kJ_per_mol": 78.3, "log10_of_the_rate_per_second_with_1_mol_per_L_of_etchant": {"ωB97M-V": 3.5, "PBE0-D3(BJ)": 2.8, "r²SCAN-D4": 3.2, "LC-ωPBE-D3(BJ)": 3.6, "ωB97M-V in C-PCM": 2.6}}], "net_reaction": {"about": "That bond's reaction with the neutral reagent, between separate molecules in the continuum with no explicit water, each at 1 mol/L but for water, which is pure. Against eight measured equilibria, ωB97M-V's net reactions are 28 kJ/mol (109%) too favourable for the four in which HF replaces a borate's OH, and 6 (47%) off on average for the rest.", "smiles": "O=P(O)(O)O + O[Si](O)(O)[O][Hf]([OH])([OH])[OH] >> O=P(O)(O)O[Si](O)(O)O + [OH][Hf]([OH])([OH])[OH]", "free_energy_at_25_C_kJ_per_mol": {"ωB97M-V": 22.6, "PBE0-D3(BJ)": 22.4, "r²SCAN-D4": 21.6, "LC-ωPBE-D3(BJ)": 22.6, "CCSD(T)": 23.4, "ωB97M-V in C-PCM": 21.1}, "energy_without_thermal_terms_by_ωB97M-V_kJ_per_mol": 22.2}, "other_saddles_or_held_points": {"about": "These are the structures' own B3LYP-D4 energies, with no thermal terms, above the reactants' complex. None is on the paths above.", "list": [{"between": ["the reactants' complex", "an adduct"], "is_a_saddle": true, "energy_kJ_per_mol": 56.3, "changing_bonds_ang": ["Si–O 2.23"]}, {"between": ["the reactants' complex", "intermediate 3"], "is_a_saddle": true, "energy_kJ_per_mol": 76.3, "changing_bonds_ang": ["O–H 1.19", "Si–O 1.87", "O–H 1.24"]}]}, "starts_in_the_search": 10198, "series": ["Si(OH)₃ bound to a metal through O, in which what changes is the group that leaves", "Si(OH)₃–OHf(OH)₃ with each etchant"], "structures_ang": {"the separate cluster": ["O -0.300 -2.809 -0.740", "Si 0.590 -1.443 -0.924", "O 2.112 -1.805 -0.427", "O 0.526 -1.087 -2.529", "O 0.088 -0.215 -0.023", "Hf -0.553 1.296 1.098", "O 0.951 2.336 1.858", "O -1.568 0.622 2.669", "O -1.733 2.408 -0.042", "H -1.202 -2.825 -1.094", "H 2.586 -2.518 -0.880", "H 0.866 -0.228 -2.821", "H 1.786 2.543 1.414", "H -2.503 0.371 2.677", "H -1.649 3.352 -0.239"], "the reactants' complex": ["O -0.816 -1.141 1.796", "Hf 0.069 0.934 1.681", "O -0.950 1.568 3.257", "O 1.196 2.562 1.228", "O -1.233 1.263 0.199", "Si -1.750 1.058 -1.310", "O -2.520 2.433 -1.764", "O -2.786 -0.195 -1.483", "O -0.460 0.731 -2.300", "O -1.342 -2.254 -0.519", "P -0.111 -2.672 -1.298", "O -0.230 -4.191 -1.783", "O -0.071 -1.884 -2.683", "O 1.192 -2.563 -0.560", "O 1.514 0.096 3.224", "O 1.818 1.890 -1.351", "O 1.573 -0.180 0.447", "H -0.403 -1.796 2.380", "H -0.884 1.546 4.220", "H 1.894 2.917 1.797", "H -2.869 2.491 -2.665", "H -2.397 -1.055 -1.176", "H 0.388 1.188 -2.068", "H 2.530 2.344 -1.826", "H -1.031 -1.609 0.928", "H -0.179 -0.893 -2.588", "H 2.404 -0.214 2.992", "H 1.545 0.415 4.141", "H -1.078 -4.413 -2.205", "H 1.679 2.374 -0.498", "H 1.425 -1.113 0.099", "H 1.881 0.364 -0.312"], "saddle 1": ["O -0.544 -2.442 -1.040", "Hf -0.689 -0.271 -1.686", "O -0.400 1.737 -2.025", "O 1.520 -0.567 -2.022", "O -0.102 0.060 0.204", "Si -0.431 0.508 1.722", "O -0.050 -0.576 2.938", "O -1.166 1.958 2.083", "O -2.136 -0.221 1.632", "O 3.093 2.804 1.344", "P 2.072 1.794 0.645", "O 1.202 2.739 -0.267", "O 2.799 0.746 -0.141", "O 1.253 1.316 1.858", "O -2.598 -0.170 -0.742", "O -0.172 -3.048 1.532", "O -1.293 -0.883 -3.471", "H -1.087 -3.136 -1.442", "H 0.592 2.322 -0.982", "H 1.886 -0.340 -2.891", "H 0.843 -0.470 3.299", "H -0.545 2.694 2.176", "H -2.198 -1.133 1.955", "H -0.055 -2.251 2.096", "H -0.408 -2.674 -0.075", "H 2.060 -0.067 -1.330", "H -2.470 -0.235 0.475", "H -3.403 -0.588 -1.077", "H -0.356 2.125 -2.910", "H 0.637 -3.568 1.658", "H -1.629 -1.315 -4.261", "H 3.778 3.151 0.747"], "intermediate 1": ["O -0.569 -2.475 -1.209", "Hf -0.650 -0.282 -1.558", "O -0.369 1.889 -1.773", "O 1.581 -0.375 -1.980", "O 0.067 -0.126 0.318", "Si -0.076 0.462 1.813", "O 0.246 -0.508 3.117", "O -1.052 1.786 2.059", "O -1.923 -0.536 1.866", "O 3.306 2.821 1.462", "P 2.232 1.937 0.642", "O 1.337 2.862 -0.159", "O 2.963 0.895 -0.171", "O 1.455 1.322 1.860", "O -2.517 -0.092 -0.777", "O -1.178 -3.157 1.310", "O -1.024 -0.567 -3.478", "H -0.989 -3.078 -1.843", "H -0.237 2.257 -2.660", "H 1.908 -0.139 -2.862", "H 1.141 -0.392 3.470", "H -0.567 2.624 2.056", "H -1.731 -1.501 1.809", "H -0.406 -3.443 1.825", "H -0.792 -2.796 -0.289", "H 2.151 0.121 -1.300", "H -2.344 -0.341 0.988", "H -3.347 -0.126 -1.271", "H 0.334 2.313 -1.145", "H -1.829 -3.870 1.411", "H -1.075 -0.750 -4.420", "H 3.955 3.261 0.888"], "saddle 2": ["O -1.898 0.418 0.868", "Hf 0.032 0.189 2.115", "O -0.646 -1.714 2.522", "O -0.889 1.159 3.577", "O 0.739 -0.718 0.240", "Si 0.075 -1.711 -0.915", "O -1.585 -1.596 -1.079", "O 0.972 -2.907 -1.630", "O -0.305 -3.021 0.416", "O 1.894 0.948 -1.062", "P 1.056 0.819 -2.366", "O 0.117 1.943 -2.647", "O 2.067 0.754 -3.599", "O 0.363 -0.572 -2.273", "O 0.527 2.181 1.098", "O -1.493 2.646 -0.600", "O 1.865 0.147 2.908", "H -2.038 -0.328 0.244", "H 1.390 -2.646 -2.463", "H -1.754 1.516 3.810", "H -1.856 -1.043 -1.828", "H -0.490 -2.587 1.346", "H 0.407 -3.670 0.537", "H -2.042 3.422 -0.788", "H -1.921 1.234 0.305", "H 2.745 0.059 -3.531", "H -0.231 2.555 0.575", "H 1.230 2.069 0.424", "H -1.457 -1.867 3.028", "H -0.972 2.443 -1.423", "H 2.657 -0.257 2.528", "H 1.440 0.136 -0.339"], "intermediate 2": ["O -1.806 0.376 0.848", "Hf 0.028 0.287 2.196", "O -0.614 -1.638 2.562", "O -0.887 1.286 3.626", "O 0.908 -0.791 0.301", "Si 0.227 -1.756 -0.916", "O -1.427 -1.586 -1.098", "O -0.135 -2.955 0.493", "O 1.040 -3.010 -1.622", "O 1.912 1.191 -1.085", "P 1.089 0.864 -2.324", "O -0.053 1.780 -2.644", "O 2.037 0.880 -3.620", "O 0.625 -0.635 -2.205", "O 0.565 2.137 1.009", "O -1.566 2.598 -0.600", "O 1.859 0.223 2.957", "H -1.906 -0.372 0.217", "H -0.771 -3.663 0.304", "H -1.805 1.534 3.795", "H -1.682 -1.070 -1.878", "H -0.395 -2.500 1.399", "H 1.433 -2.787 -2.478", "H -2.206 3.282 -0.843", "H -1.879 1.201 0.292", "H 2.835 0.332 -3.532", "H -0.213 2.567 0.577", "H 1.161 1.924 0.233", "H -1.488 -1.792 2.951", "H -1.063 2.345 -1.425", "H 2.683 -0.157 2.624", "H 1.497 -0.094 -0.115"], "saddle 3": ["O -1.792 0.360 0.837", "Hf 0.055 0.304 2.171", "O -0.578 -1.679 2.515", "O -0.906 1.235 3.610", "O 0.915 -0.793 0.309", "Si 0.217 -1.795 -0.885", "O -1.426 -1.546 -1.137", "O -0.188 -2.908 0.490", "O 1.029 -3.047 -1.609", "O 1.899 1.203 -1.095", "P 1.071 0.834 -2.320", "O -0.112 1.706 -2.623", "O 1.999 0.894 -3.631", "O 0.678 -0.680 -2.194", "O 0.579 2.130 0.995", "O -1.559 2.607 -0.575", "O 1.859 0.233 2.974", "H -1.876 -0.370 0.178", "H -0.827 -3.611 0.298", "H -1.827 1.482 3.765", "H -1.624 -1.018 -1.926", "H -0.436 -2.381 1.527", "H 1.433 -2.809 -2.456", "H -2.183 3.306 -0.820", "H -1.883 1.198 0.307", "H 2.823 0.385 -3.554", "H -0.204 2.565 0.571", "H 1.168 1.915 0.208", "H -1.451 -1.834 2.909", "H -1.075 2.328 -1.404", "H 2.715 -0.106 2.681", "H 1.507 -0.110 -0.119"], "intermediate 3": ["O 1.119 -2.017 -1.212", "Hf -0.813 -1.588 -0.679", "O -0.070 -2.194 1.379", "O -1.725 -3.269 -1.055", "O -0.175 0.397 0.059", "Si 1.167 1.290 0.915", "O 2.446 2.058 1.782", "O -0.050 2.293 1.517", "O 1.545 -0.191 1.622", "O 2.781 2.337 -2.824", "P 1.885 1.393 -2.114", "O 2.396 -0.083 -2.244", "O 0.428 1.470 -2.701", "O 1.827 1.741 -0.586", "O -2.620 -0.915 0.454", "O -2.385 1.013 2.215", "O -1.164 -0.522 -2.383", "H 1.703 -2.578 -0.681", "H -0.737 -2.234 2.083", "H -2.301 -4.035 -1.125", "H 2.753 2.892 1.402", "H 0.276 2.981 2.116", "H 2.328 -0.166 2.191", "H -1.575 1.533 1.984", "H 1.866 -0.858 -1.802", "H -0.199 0.665 -2.585", "H -2.563 -0.174 1.141", "H -3.274 -1.561 0.761", "H 0.595 -1.487 1.646", "H -3.116 1.649 2.196", "H -1.547 -0.896 -3.189", "H -0.802 1.054 -0.282"], "saddle 4": ["O 0.207 -2.393 -0.172", "Hf -1.392 -1.104 0.769", "O -2.766 -2.811 0.141", "O -2.733 0.405 0.958", "O 0.141 0.217 0.967", "Si 0.583 2.323 0.267", "O 1.196 2.373 1.808", "O 0.989 3.859 -0.302", "O -1.036 2.394 0.043", "O 2.089 -0.925 -1.249", "P 1.591 0.356 -1.871", "O 0.276 0.295 -2.599", "O 2.760 0.809 -2.871", "O 1.571 1.520 -0.806", "O -1.426 -1.928 2.535", "O 2.724 -0.790 1.405", "O -1.775 -0.695 -1.416", "H -0.054 -3.118 -0.760", "H -2.880 -3.060 -0.791", "H -3.100 0.640 1.823", "H 1.678 3.194 1.990", "H 0.441 4.579 0.040", "H -1.638 1.707 0.413", "H 2.678 -0.839 0.421", "H 0.950 -1.884 -0.629", "H 2.560 1.615 -3.377", "H -1.656 -2.495 3.277", "H -0.976 -0.300 -1.911", "H -2.824 -3.626 0.665", "H 3.339 -0.066 1.593", "H -2.535 -0.125 -1.612", "H 1.018 -0.127 1.251"], "the products' complex": ["O -0.509 -1.826 -0.567", "Hf 1.526 -1.135 -1.257", "O 1.264 0.505 0.261", "O 3.342 -0.469 -1.707", "O 0.456 -0.011 -2.603", "Si -1.500 2.487 -0.772", "O 0.092 2.878 -0.606", "O -2.458 3.781 -1.007", "O -1.602 1.407 -1.957", "O -2.376 -0.612 0.761", "P -1.952 0.589 1.555", "O -0.580 0.506 2.179", "O -3.050 0.976 2.653", "O -2.054 1.904 0.668", "O 2.183 -2.115 0.681", "O 0.557 -1.899 2.730", "O 1.704 -2.886 -2.192", "H -0.595 -2.762 -0.332", "H 0.648 0.430 1.043", "H 3.855 0.317 -1.481", "H 0.340 3.584 0.012", "H -2.362 4.294 -1.823", "H -0.798 0.836 -2.209", "H 1.005 -1.835 3.587", "H -1.225 -1.330 -0.053", "H -3.174 0.300 3.341", "H 2.440 -3.047 0.607", "H 1.584 -2.042 1.492", "H 1.070 1.393 -0.117", "H 0.091 -1.033 2.610", "H 1.145 -3.673 -2.213", "H 0.934 0.490 -3.280"]}, "run_times": ["search by a learned potential (OrbMol-v2) plus a model of solvation (32 atoms): 1,414 s on 32 vCPUs (AMD EPYC).", "convergence of saddles, with the descents to their ends, by B3LYP-D4 in C-PCM water, in PySCF, 8 runs (32 atoms): 645 to 2,390 s each on 16 vCPUs (AMD EPYC, Intel Xeon).", "relaxation of the lowest candidates by B3LYP-D4 in C-PCM water, in PySCF, 6 runs (32 atoms): 604 to 1,183 s each on 16 vCPUs (AMD EPYC, Intel Xeon).", "search by a learned potential (OrbMol-v2) plus a model of solvation, 6 runs (14 to 32 atoms): 168 to 1,534 s each on 16 vCPUs (AMD EPYC, Intel Xeon).", "vibrations by B3LYP-D4 in C-PCM water, in PySCF, 10 runs (32 atoms): 1,094 to 2,541 s each on 32 vCPUs (AMD EPYC, Intel Xeon).", "def2-TZVPD single points in PySCF, in four functionals in SMD water, and in ωB97M-V also in C-PCM and a vacuum, 11 runs (32 atoms): 1,205 to 2,295 s each on 8 vCPUs (AMD EPYC, Intel Xeon).", "relaxation of the lowest candidates by B3LYP-D4 in C-PCM water, in PySCF, 2 runs (14 to 15 atoms): 173 to 341 s each on 8 vCPUs (AMD EPYC, Intel Xeon).", "vibrations by B3LYP-D4 in C-PCM water, in PySCF, 4 runs (14 to 17 atoms): 196 to 235 s each on 16 vCPUs (AMD EPYC).", "relaxation of the lowest candidates by B3LYP-D4 in C-PCM water, in PySCF, 4 runs (8 to 17 atoms): 66 to 276 s each on 4 vCPUs (AMD EPYC, Intel Xeon).", "def2-TZVPD single points in PySCF, in four functionals in SMD water, and in ωB97M-V also in C-PCM and a vacuum, 6 runs (8 to 17 atoms): 140 to 438 s each on 4 vCPUs (AMD EPYC, Intel Xeon).", "search by a learned potential (OrbMol-v2) plus a model of solvation, 2 runs (8 to 9 atoms): 161 to 290 s each on 4 vCPUs (AMD EPYC).", "vibrations by B3LYP-D4 in C-PCM water, in PySCF, 2 runs (8 to 9 atoms): 79 to 174 s each on 4 vCPUs (AMD EPYC)."]}